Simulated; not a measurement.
{"formula": "Pd2SbO6", "space_group": "P4_2/mnm", "property": "Bader charges", "method": {"name": "r²SCAN, with Bader's analysis of the density", "program": "our DFT code", "known_error": "In our tests on over 100 crystals, our DFT code's and VASP's mean charges of an element differed by 0.01 e in the median, and by about 0.3 e at most, in perchlorates, where our DFT code's match a calculation with all the electrons."}, "notes": ["A Bader charge is not an oxidation state: in a salt it's usually smaller, and in an alloy it also counts how the atoms share the space.", "Our own script averages the atoms' charges, and gives any maximum of the density on a bond between two like atoms of a non-metal or metalloid to those atoms.", "Electrons between the atoms, as in an electride, count as an atom's unless the density has a maximum there.", "The values leave out spin–orbit coupling."], "values": {"mean_charges_e": {"Pd": 1.5, "Sb": 2.99, "O": -1.0}, "mean_basin_volumes_Å3": {"Pd": 11.3, "Sb": 9.5, "O": 11.5}}, "structure": {"cell": {"a": 4.628, "c": 9.437}, "sites": [["Pd", "4e", 0, 0, 0.332], ["Sb", "2a", 0, 0, 0], ["O", "4f", 0.3072, 0.3072, 0], ["O", "8j", 0.3075, 0.3075, 0.335]], "relaxed_in": "r²SCAN", "starting_structure": "a calculated one from the Alexandria database"}, "ground_state": {"method": "r²SCAN", "program": "our DFT code", "energy_above_hull_meV_per_atom": 0, "magnetic_order": "none"}, "run_times": {"this_property": ["Our DFT code, r²SCAN single point with Bader charges (18 atoms, 432 k-points): 29 s on 4 vCPUs (AMD EPYC)."]}}